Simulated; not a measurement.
{"formula": "BiIn2O5", "space_group": "C2/c", "property": "magnetic moments under pressure", "method": {"name": "r²SCAN, from cells of slightly less and more volume with the shape and atoms relaxed, at 0 K", "program": "dft", "known_error": "In our tests of r²SCAN on three strongly magnetic metals, the net moment's fall with pressure was within 12% of the measured one in two of them, but three times too small in YFe₂, and in 29 crystals whose d ln m/d ln V was 1 or more, another meta-GGA found no magnetic order in half, and typically differed by a factor of two in the rest."}, "notes": ["The values leave out spin–orbit coupling.", "The remaining notes are on the crystal's structure and ground state.", "Without a U, r²SCAN can turn an insulating oxide or halide with moments into a metal.", "r²SCAN can give a metal moments that are too large, or that the real one lacks, and can choose the wrong order."], "caution": "Some of these results are doubtful; see the notes after them.", "values": {"log_moment_slope_with_log_volume": 5.51, "hydrostatic_bulk_modulus_GPa": 138}, "structure": {"cell": {"a": 10.976, "b": 5.713, "c": 7.708, "beta": 110.72}, "sites": [["Bi", "4a", 0, 0, 0], ["In", "8f", 0.1327, 0.4933, 0.2187], ["O", "4e", 0, 0.7911, 0.25], ["O", "8f", 0.0776, 0.3465, 0.4429], ["O", "8f", 0.189, 0.1577, 0.1582]], "relaxed_in": "r²SCAN", "starting_structure": "a calculated one from the Alexandria database"}, "ground_state": {"method": "r²SCAN", "program": "dft", "energy_above_hull_meV_per_atom": 107, "magnetic_order": "ferromagnetic", "kind_of_order_is_decided_in_this_method": false}, "notes_on_the_results": {"notes": ["With 2% less and more volume (steps of 0.02 in ln V), and the shape and atoms relaxed, in the same magnetic order, the pressure changes by +2.87 and −2.65 GPa, which is a bulk modulus of 138 GPa. Each 1% of volume changes a by 0.45%, b by 0.24% and c by 0.43%, and the angles too.", "The integral of the spin density's size, which is 0.06 μB per atom, changes by −11.69% when squeezed and by +10.34% when stretched, so d ln m/d ln V is 5.51. The net moment changes by −0.049 and +0.043 μB per formula unit.", "Its elastic constants didn't settle whether the structure is mechanically stable, and these results are for it with its symmetry kept.", "The remaining notes are on the crystal's structure and ground state.", "The magnetic order is undecided, since no order with opposed spins was tried.", "By the formula's charges, its Bi has a partly filled s shell, so in the real crystal those ions may split into two valences, and have no moments. In our tests the lowest forms of BaBiO₃, SrBiO₃ and BiO₂ had two Bi sites and no moments."]}, "run_times": {"this_property": ["r²SCAN relaxation in a fixed cell, 9 runs (16 atoms, 486 k-points, spin-polarised): from 42 s (3 steps) to 1.7 min (5 steps) on 16 vCPUs (AMD EPYC), summing to 11 min."]}}